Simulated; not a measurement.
{"material": "amorphous SiO₂/largely crystalline HfO₂ with an oxide layer of 75% Zr and 25% Pm", "family": "dipole layers between amorphous silica and largely crystalline hafnia", "design": {"dopant": "Zr", "codopant": "Pm", "share": 25}, "added_cations_1e14_per_cm2": {"Pm": 1.81, "Zr": 5.44}, "method": "Learned potentials made this structure. NEP89 quenched the two films, and PET-MAD relaxed them, and then, with every mass set to 25 u, melted the middle of the stack at 5000 K, held it at 3200 K for 4.5 ps, cooled it to 1400 K in 9 ps and then to 100 K, and relaxed it. r²SCAN in our DFT code at 500 eV (PAW, Γ point, dipole correction) then relaxed it for up to 12 steps, towards 0.12 eV/Å. Atoms tagged 0 stayed where the potentials put them, and those tagged 2 moved as one body. The undoped stacks' and crystalline oxides' values were calculated beforehand in our DFT code, with the same PAW files. A threshold shift is the vacuum step of a blank, which is the same stack with a layer of HfO₂, less this stack's. The learned potential is poor for open 4f shells, so it melted La in place of Pm, and only the DFT relaxation tells the two apart. There Pm is trivalent, with its 4f electrons held in the core, so their levels are left out of the gap.", "check_against_measurements": "This method missed its check: for six elements, differences between mean shifts were 0.32 V off, where 0.25 was allowed and predicting no change gives 0.44. That supports a large change's direction, and not its size. The other quantities are unchecked. No measured shift was compared for Pm. No measured shift was compared for Zr.", "limits": "There is no silicon channel, gate metal or fixed charge, and the layer was put at the interface by hand. The potentials have no explicit long-range electrostatics. PET-MAD's energies favour large dipoles more than r²SCAN's do, so it probably exaggerates differences between layers. The slab's free faces can set its gap. The melt's height is fixed by an assumed volume for each oxide, which the added thickness mostly repeats.", "note": "This is one small glass. Its step scatters from glass to glass by 0.6 to 1.2 V, depending on the layer, so only the mean of many is a prediction. A state's shares are as our DFT code divides it among the atoms, and another division would give other shares.", "caution": "Some of these results are doubtful; see the notes after them.", "zero_of_the_shifts": "The blank only adds HfO₂ to HfO₂, which should shift nothing, yet its vacuum step lies 0.26 ± 0.05 V from that of the stack with no layer, for an unknown cause. So the zero of these shifts is unsure by about that much, and those from the blank were mostly more negative than the measured ones. This layer's mean shift is negative from the blank and positive from the stack with no layer, so the calculation doesn't show which way it moves a threshold.", "threshold_shift_of_all_cells_V": {"mean": -0.224, "standard_error": 0.069, "cells": 126, "mean_from_the_stack_with_no_layer": 0.037}, "r2SCAN": {"vacuum_step_hafnia_less_silica_eV": -1.498, "slab_gap_eV": 4.289, "highest_filled_state_shares": {"Si": 0.0, "O": 0.94, "Hf": 0.05, "Zr": 0.01, "Pm": 0.0}, "lowest_empty_state_shares": {"Si": 0.01, "O": 0.36, "Hf": 0.19, "Zr": 0.43, "Pm": 0.01}, "threshold_shift_V": 0.646, "largest_force_left_eV_per_angstrom": 0.109, "dopants": {"Pm": {"effective_coordination_number": 4.69, "oxygen_bond_angstrom": 2.298, "share_of_its_oxygens_on_Si": 0.5, "share_of_its_oxygens_on_Hf": 0.6}, "Zr": {"effective_coordination_number": 4.57, "oxygen_bond_angstrom": 2.031, "share_of_its_oxygens_on_Si": 0.41, "share_of_its_oxygens_on_Hf": 0.45}}, "Si_O_Si_bridges": 42, "oxygens_on_one_Si": 12, "O_O_bonds": 0}, "structure_from_the_learned_potentials": {"cell_angstrom": [10.5, 10.5, 29.0], "elements": "Si O Si O O O O O O Si O O O O Si Si O Si O Si O O O O Si O Si Si O O Si O O Si Si Si O O O Si O Si O O O Si Si Si Si O O O O O O O O O O O Si Si O O Si O O Si O O O O O O O Hf Hf O O Hf O O O Hf O O Hf O Hf O O Hf O Hf O O Hf Hf O O Hf O O Hf O O O O Hf Hf Hf O O O O O Hf O Hf O O O O O O O O Hf Hf O O O Hf Hf Hf O O O O O O Hf Hf O Zr Pm Zr O O O Zr O O Zr O Pm O O O O O O O Zr O Zr O", "tags": "00010100001101010001111001111001111101100101001000011001000111011110001111212111112121212121211111221211212122221112212222211211122122121222122211111111111111111111111", "positions_angstrom": [[9.522, 5.212, 6.273], [1.116, 10.161, 7.483], [8.882, 2.516, 6.266], [2.23, 9.239, 11.004], [2.77, 6.05, 5.44], [1.005, 2.433, 11.915], [8.828, 3.955, 5.489], [6.67, 3.954, 8.839], [2.35, 8.626, 5.558], [1.227, 9.735, 5.894], [6.64, 4.098, 18.406], [10.052, 1.299, 18.282], [7.623, 1.512, 5.999], [4.379, 8.405, 9.777], [9.323, 7.994, 6.212], [3.363, 4.548, 9.038], [2.025, 3.406, 5.178], [4.542, 7.228, 8.723], [2.175, 1.933, 7.228], [3.561, 9.723, 10.257], [9.052, 1.351, 10.406], [0.818, 1.492, 9.564], [0.031, 0.115, 12.032], [5.944, 7.46, 7.905], [6.15, 8.318, 6.525], [4.706, 10.24, 11.336], [0.701, 7.604, 15.804], [9.762, 7.884, 9.308], [3.063, 0.283, 9.126], [8.635, 5.38, 7.64], [1.447, 2.0, 5.771], [7.172, 10.018, 10.287], [6.229, 2.172, 10.703], [8.11, 7.5, 11.661], [8.851, 4.656, 11.648], [0.105, 1.388, 11.039], [1.71, 0.561, 5.05], [4.178, 3.193, 9.374], [7.939, 5.947, 12.079], [3.375, 7.465, 6.008], [9.518, 6.581, 5.43], [6.273, 9.866, 11.604], [7.717, 8.217, 6.105], [4.378, 5.777, 9.37], [3.365, 7.484, 7.634], [2.111, 4.739, 6.154], [1.091, 5.815, 10.898], [8.258, 4.146, 8.616], [6.875, 0.624, 7.165], [3.033, 4.495, 7.45], [9.944, 7.774, 7.718], [6.76, 0.313, 12.838], [10.444, 5.098, 11.806], [5.924, 9.937, 6.617], [8.842, 2.826, 7.864], [9.785, 9.468, 9.681], [4.935, 7.755, 5.553], [0.576, 4.932, 6.652], [10.242, 9.147, 5.524], [0.472, 7.039, 10.008], [8.531, 0.027, 9.593], [5.742, 2.684, 9.282], [5.98, 1.523, 8.157], [8.386, 7.412, 10.045], [2.323, 6.316, 13.619], [8.911, 4.368, 10.051], [6.733, 8.33, 12.107], [1.67, 0.915, 8.381], [10.326, 1.927, 5.894], [8.086, 10.448, 8.01], [2.035, 4.812, 10.006], [2.006, 6.635, 12.009], [4.912, 3.682, 20.198], [9.952, 6.2, 18.231], [1.399, 4.681, 23.945], [1.083, 10.336, 18.483], [8.404, 6.126, 22.415], [6.758, 9.398, 18.565], [1.223, 9.063, 16.36], [10.179, 7.546, 19.769], [3.159, 4.181, 18.464], [1.287, 8.861, 19.945], [6.647, 2.29, 21.939], [10.09, 2.527, 19.882], [1.392, 2.237, 23.882], [9.711, 9.185, 18.611], [3.148, 3.533, 23.521], [1.508, 1.103, 20.134], [6.649, 3.54, 23.526], [3.859, 1.789, 18.124], [4.902, 9.931, 23.942], [3.15, 2.629, 19.862], [10.146, 7.533, 21.924], [3.102, 7.95, 19.804], [4.757, 4.178, 16.512], [1.429, 6.376, 20.134], [8.326, 0.167, 18.124], [8.181, 6.397, 16.883], [6.652, 10.26, 22.128], [8.405, 9.938, 23.939], [4.923, 0.007, 18.614], [3.152, 5.004, 22.13], [6.96, 7.485, 15.648], [6.506, 7.765, 19.822], [10.149, 10.259, 22.118], [4.928, 1.119, 20.286], [3.147, 2.283, 21.934], [7.899, 4.687, 16.081], [4.902, 0.874, 22.419], [10.152, 8.786, 23.508], [1.4, 0.871, 22.407], [10.141, 2.287, 21.928], [1.82, 1.05, 16.936], [3.465, 6.696, 18.245], [8.318, 6.949, 20.265], [8.4, 2.245, 23.891], [4.902, 6.122, 22.418], [2.2, 4.713, 13.799], [3.154, 8.785, 23.512], [6.662, 7.538, 21.933], [3.156, 7.531, 21.929], [3.154, 10.256, 22.121], [4.896, 4.683, 23.95], [3.089, 9.632, 18.469], [6.401, 6.666, 18.082], [1.402, 7.49, 23.877], [4.846, 8.965, 20.071], [1.428, 5.333, 18.212], [6.793, 2.668, 19.857], [8.412, 7.494, 23.89], [6.651, 5.01, 22.136], [3.691, 6.9, 14.167], [8.4, 0.878, 22.413], [1.401, 6.117, 22.411], [4.952, 5.102, 18.714], [4.895, 2.24, 23.895], [8.53, 3.66, 20.018], [4.907, 7.49, 23.888], [8.401, 4.688, 23.946], [10.151, 5.004, 22.125], [4.986, 6.402, 20.314], [6.657, 8.788, 23.518], [10.148, 3.534, 23.517], [1.403, 9.931, 23.932], [2.625, 2.925, 13.065], [7.989, 9.196, 14.532], [6.446, 2.388, 12.704], [2.938, 1.927, 14.794], [8.196, 3.442, 12.467], [1.09, 7.32, 14.191], [0.937, 8.927, 12.408], [1.221, 3.85, 16.862], [9.327, 8.19, 12.51], [6.547, 3.246, 16.452], [6.671, 1.554, 18.01], [4.678, 7.387, 16.111], [1.552, 6.487, 16.55], [9.576, 7.544, 15.827], [4.472, 2.985, 12.588], [1.196, 3.669, 19.717], [8.272, 1.068, 20.23], [2.027, 9.822, 13.768], [8.377, 0.012, 16.201], [2.867, 2.908, 16.646], [4.446, 9.712, 16.145], [2.665, 10.38, 15.526], [6.412, 2.366, 14.735]]}, "structure_after_r2SCAN": {"cell_angstrom": [10.5, 10.5, 29.0], "elements": "Si O Si O O O O O O Si O O O O Si Si O Si O Si O O O O Si O Si Si O O Si O O Si Si Si O O O Si O Si O O O Si Si Si Si O O O O O O O O O O O Si Si O O Si O O Si O O O O O O O Hf Hf O O Hf O O O Hf O O Hf O Hf O O Hf O Hf O O Hf Hf O O Hf O O Hf O O O O Hf Hf Hf O O O O O Hf O Hf O O O O O O O O Hf Hf O O O Hf Hf Hf O O O O O O Hf Hf O Zr Pm Zr O O O Zr O O Zr O Pm O O O O O O O Zr O Zr O", "tags": "00010100001101010001111001111001111101100101001000011001000111011110001111212111112121212121211111221211212122221112212222211211122122121222122211111111111111111111111", "positions_angstrom": [[9.522, 5.212, 6.273], [1.116, 10.161, 7.483], [8.882, 2.516, 6.266], [2.209, 9.165, 10.981], [2.77, 6.05, 5.44], [0.871, 2.529, 11.833], [8.828, 3.955, 5.489], [6.67, 3.954, 8.839], [2.35, 8.626, 5.558], [1.227, 9.735, 5.894], [5.848, 4.26, 18.19], [9.228, 1.443, 18.05], [7.623, 1.512, 5.999], [4.391, 8.424, 9.758], [9.323, 7.994, 6.212], [3.342, 4.56, 9.043], [2.025, 3.406, 5.178], [4.542, 7.228, 8.723], [2.175, 1.933, 7.228], [3.528, 9.704, 10.259], [8.995, 1.342, 10.403], [0.762, 1.499, 9.518], [0.073, 0.148, 11.992], [5.944, 7.46, 7.905], [6.15, 8.318, 6.525], [4.652, 10.244, 11.343], [0.199, 7.661, 15.728], [9.734, 7.88, 9.305], [3.035, 0.294, 9.154], [8.635, 5.38, 7.64], [1.447, 2.0, 5.771], [7.122, 10.018, 10.252], [6.155, 2.155, 10.693], [8.047, 7.504, 11.608], [8.79, 4.653, 11.65], [0.051, 1.411, 10.99], [1.71, 0.561, 5.05], [4.161, 3.204, 9.346], [7.881, 5.959, 12.044], [3.375, 7.465, 6.008], [9.518, 6.581, 5.43], [6.222, 9.886, 11.568], [7.717, 8.217, 6.105], [4.359, 5.786, 9.383], [3.365, 7.484, 7.634], [2.111, 4.739, 6.154], [1.041, 5.807, 10.929], [8.258, 4.146, 8.616], [6.875, 0.624, 7.165], [3.033, 4.495, 7.45], [9.944, 7.774, 7.718], [6.727, 0.324, 12.8], [10.379, 5.104, 11.828], [5.924, 9.937, 6.617], [8.842, 2.826, 7.864], [9.754, 9.457, 9.7], [4.935, 7.755, 5.553], [0.576, 4.932, 6.652], [10.242, 9.147, 5.524], [0.433, 7.042, 10.045], [8.5, 0.016, 9.591], [5.72, 2.692, 9.265], [5.98, 1.523, 8.157], [8.337, 7.403, 9.996], [2.091, 6.295, 13.743], [8.902, 4.352, 10.057], [6.672, 8.34, 12.061], [1.67, 0.915, 8.381], [10.326, 1.927, 5.894], [8.086, 10.448, 8.01], [2.014, 4.83, 10.026], [1.925, 6.58, 12.096], [4.085, 3.916, 19.93], [9.038, 6.293, 18.085], [0.597, 4.875, 23.722], [0.285, 10.529, 18.29], [7.602, 6.32, 22.192], [5.961, 9.532, 18.335], [0.556, 9.206, 16.132], [9.406, 7.73, 19.561], [2.283, 4.494, 18.223], [0.524, 9.012, 19.694], [5.845, 2.484, 21.716], [9.219, 2.604, 19.682], [0.59, 2.432, 23.66], [8.92, 9.329, 18.389], [2.346, 3.727, 23.299], [0.676, 1.257, 19.933], [5.847, 3.734, 23.303], [3.01, 2.022, 17.938], [4.1, 10.126, 23.719], [2.352, 2.874, 19.65], [9.344, 7.727, 21.701], [2.372, 8.121, 19.504], [3.986, 4.21, 16.325], [0.655, 6.534, 19.868], [7.531, 0.292, 17.858], [7.533, 6.503, 16.621], [5.85, 10.454, 21.906], [7.603, 10.132, 23.717], [4.145, 0.193, 18.402], [2.35, 5.198, 21.907], [6.524, 7.754, 15.383], [5.71, 7.91, 19.586], [9.347, 10.453, 21.895], [4.15, 1.364, 20.072], [2.345, 2.477, 21.711], [7.138, 4.81, 15.857], [4.1, 1.069, 22.197], [9.35, 8.981, 23.285], [0.598, 1.066, 22.184], [9.339, 2.481, 21.705], [0.996, 1.249, 16.695], [3.186, 7.164, 17.901], [7.529, 7.168, 20.077], [7.598, 2.439, 23.668], [4.1, 6.316, 22.195], [1.96, 4.69, 13.972], [2.351, 8.979, 23.289], [5.86, 7.732, 21.71], [2.354, 7.726, 21.706], [2.352, 10.45, 21.898], [4.094, 4.878, 23.727], [2.284, 9.86, 18.238], [5.809, 6.81, 17.8], [0.6, 7.684, 23.654], [4.057, 9.171, 19.875], [0.345, 5.277, 18.092], [5.95, 2.846, 19.641], [7.61, 7.688, 23.667], [5.849, 5.205, 21.913], [3.409, 6.909, 14.343], [7.598, 1.073, 22.19], [0.599, 6.312, 22.188], [4.154, 5.307, 18.387], [4.093, 2.434, 23.672], [7.726, 3.809, 19.787], [4.105, 7.685, 23.665], [7.599, 4.882, 23.724], [9.349, 5.199, 21.903], [4.203, 6.562, 20.078], [5.855, 8.982, 23.295], [9.345, 3.728, 23.295], [0.601, 10.126, 23.71], [2.471, 3.01, 12.99], [7.826, 9.207, 14.345], [6.326, 2.422, 12.682], [2.464, 1.976, 14.694], [8.1, 3.458, 12.472], [0.794, 7.246, 14.216], [0.864, 8.901, 12.359], [0.301, 3.954, 16.622], [9.238, 8.247, 12.44], [5.8, 3.367, 16.281], [5.886, 1.698, 17.809], [4.399, 7.873, 16.048], [0.888, 6.687, 16.776], [9.086, 7.531, 15.587], [4.321, 3.037, 12.522], [0.351, 3.774, 19.561], [7.485, 1.232, 20.029], [1.934, 9.693, 13.776], [7.723, 0.102, 15.981], [2.044, 3.129, 16.425], [3.928, 10.103, 16.264], [2.109, 10.534, 15.54], [5.992, 2.36, 14.64]]}, "notes_on_the_results": {"known_limit": "Where our DFT code holds a lanthanide's 4f shell in the core, it uses pslibrary's PAW files with an added f projector. That projector was set by agreement with VASP, so a repeat in VASP isn't wholly independent. "}, "run_times": ["melt and quench of 2 cells with the learned potential PET-MAD, 64 runs (167 atoms): 2,367 to 5,759 s each on 4 vCPUs (AMD EPYC, Intel Xeon).", "r²SCAN relaxation in our DFT code, 127 runs (167 atoms): 127 to 958 s each on 16 vCPUs (AMD EPYC, Intel Xeon).", "HSE06 single point in our DFT code, 4 runs (167 atoms): 510 to 1,216 s each on 16 vCPUs (AMD EPYC, Intel Xeon)."]}